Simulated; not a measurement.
{"formula": "LaNiO3", "space_group": "I4/mcm", "property": "orbital make-up of the electronic states", "method": {"name": "r²SCAN+U (U = 2.4 eV on Ni), with Löwdin's projections of the states", "program": "our DFT code", "known_error": "In our tests on eleven compounds of Cr to Ni, VASP's U, which acts on other orbitals than our DFT code's, gave the d states 1 to 9 points more of the valence edge, in one made the lowest empty state another band's, and moved the d states' centre up by up to 0.4 eV and the anion's p down by up to 0.6 in the five where those were compared, while another choice of orbitals often changes a share by 10 to 60% of itself."}, "notes": ["Our DFT code projects the states on free atoms' orbitals, made orthogonal by Löwdin's method, and our own script averages over energy, so counts and shares are approximate.", "A shell's centre is the mean energy of the middle 80% of its filled states, over all its element's atoms, and its marks are the means around their 10% and 90% points. Its count includes its share of the bonds, so a formally empty shell has one too.", "What a shell has below the lowest energy that is counted, as in the 2s bands of N, O and F, is left out, so its count can be short.", "Energies are from the Fermi level, and states are counted down to −12 eV. A shell may have gaps between its marks, so its centre is a mean and needn't be a level. Weight in a distant band can pull a mark far out, and the centre too.", "The U lowers the filled states of the shell that it acts on and raises the empty ones, so these figures depend on its size.", "Densities of states are of both spins, and are converged to about 5%, except beside narrow peaks and in dips. Those at the Fermi level are averaged over about 0.1 eV, so beside a steep edge they take in its tail.", "The rest of the states lies in shells that aren't named, such as most elements' outer s, or in no orbital, as between the atoms. Most metals' empty p shells aren't projected on, so their neighbours' counts and shares take in part of that weight.", "The d shell of La is wide enough to take in part of the neighbours' states, so its weight in the filled states and at the Fermi level can be too high.", "The f shell of La is empty in the free atom, so its count is mixed in from other states, and its weight in the filled states and at the Fermi level depends much on the projection.", "The remaining notes are on the crystal's structure and ground state.", "r²SCAN+U can choose the wrong magnetic order, or give one to a crystal that really has none."], "caution": "The crystal's structure or ground state is in some doubt; see the notes after the results.", "values": {"filled_shells": {"La 5d": {"electrons_per_atom": 1.1, "centre_eV": -3.23, "lower_mark_eV": -5.5, "upper_mark_eV": -1.4}, "La 4f": {"electrons_per_atom": 0.2, "centre_eV": -2.32, "lower_mark_eV": -5.0, "upper_mark_eV": -1.2}, "Ni 3d": {"electrons_per_atom": 8.0, "centre_eV": -3.83, "lower_mark_eV": -5.9, "upper_mark_eV": -1.4}, "O 2p": {"electrons_per_atom": 4.9, "centre_eV": -2.91, "lower_mark_eV": -5.6, "upper_mark_eV": -1.1}}, "states_at_the_fermi_level_per_eV_per_atom": 0.12, "mean_states_per_eV_per_atom_in_ranges_from_the_fermi_level": {"−1.5 to 0 eV": 0.63, "−0.3 to 0 eV": 0.12, "0 to 0.3 eV": 0.11, "0 to 1.5 eV": 0.11}, "shares_at_the_fermi_level_percent": {"O 2p": 66, "Ni 3d": 27, "La 5d": 1, "La 4f": 1, "the rest": 5}, "states_at_the_fermi_level_per_eV_per_atom_of_its_element": {"La 5d": 0.005, "La 4f": 0.004, "Ni 3d": 0.16, "O 2p": 0.13}}, "structure": {"cell": {"a": 5.402, "c": 7.774}, "sites": [["La", "4b", 0, 0.5, 0.25], ["Ni", "4c", 0, 0, 0], ["O", "4a", 0, 0, 0.25], ["O", "8h", 0.2069, 0.7069, 0]], "relaxed_in": "r²SCAN+U (U = 2.4 eV on Ni)", "starting_structure": "a calculated one from the Open Quantum Materials Database"}, "ground_state": {"method": "r²SCAN+U", "program": "our DFT code", "energy_above_hull_meV_per_atom": 0, "magnetic_order": "ferromagnetic"}, "notes_on_the_results": {"notes": ["Within 1.5 eV of the Fermi level the density of states, per eV and atom and averaged over about 0.1 eV, is highest (1.68) at −1.40 eV. It stays above half of that from −2.33 to −1.02 eV, which reaches beyond those 1.5 eV. Within 1.5 eV of the Fermi level it is lowest (0.094) at +0.80 eV.", "The remaining notes are on the crystal's structure and ground state.", "The crystal's relaxation began in space group Fmmm with 10 atoms in the primitive cell, and ended within 0.03 Å of the higher symmetry of space group I4/mcm.", "The electrons with a U may settle in several states, and this is the lowest that a search found in this cell.", "The crystal comes out as a metal with its U, which suits insulators: a U favours moments, and an order of charges or orbitals that would open a gap can be missed."]}, "run_times": {"this_property": ["Our DFT code, r²SCAN+U single point with density of states (10 atoms, 9×9×9 k-mesh, 17×17×17 k-mesh for the density of states, spin-polarised): 97 s on 16 vCPUs (Intel Xeon)."]}}